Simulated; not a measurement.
{"material": "Hf₂Ni on 6H-SiC(000-1)", "family": "contacts to silicon carbide", "design": {"semiconductor": "6H-SiC", "face": "(000-1)", "contact": "Hf2Ni"}, "name": "Hf₂Ni on 6H-SiC(000-1)", "semiconductor": "6H-SiC", "semiconductor_face": "(000-1)", "contact": "Hf2Ni", "contact_structure": "relaxed from COD 1524523", "contact_space_group": "I4/mcm", "spin": "none, so any magnetic order is left out", "terminating_element": null, "segregated_element": null, "method": "Periodic cells of alternating semiconductor and contact, each with two interfaces and its own orientation of the contact, which takes the strain. The learned potential PET-MAD chose each cell's endings and arrangement. Our DFT code then relaxed all but the semiconductor's middle in r²SCAN (PAW, 480 eV). A barrier joins r²SCAN's Fermi level to the bulk's HSE06 band edges through the electrostatic potential in that middle, with spin–orbit coupling in the valence edge. It is the named face's, and the interface energy is the mean of that face's and the opposite one's. The interface energy is against the bulk semiconductor and the strained contact, whose strain energy is the learned potential's, at the chemical potentials given, which are in the middle of any range that is left free, and against the pure element for any added atoms. That with no reservoir has each cell at the potentials that favour it least, of those that the two crystals allow. A relaxation has settled once its forces are under 0.12 eV/Å and the next step promises under 0.03 eV, or once they are under 0.35 eV/Å and two steps have gained under 0.03 eV.", "check_against_measurements": {"summary": "This method failed its comparison with measurements on such contacts. Against 8 published barriers of cleanly laid or reacted contacts on bare 6H-SiC, it was 0.39 eV off (root mean square), and 0.18 eV too high on average. Seven more, on oxygen-covered 3C-SiC, were 0.71 eV too low. Over all 15, the difference between two contacts was 0.51 eV off, which is worse than the 0.41 eV of predicting none, and had the right sign in only 12 of 23 pairs that differ by 0.2 eV or more. Most compounds, and interface energies, are unchecked. The calculated gaps are 0.11 to 0.14 eV under the measured ones in Hara's thesis (Kyoto University). So these values are this method's, and aren't known to be a real contact's.", "properties": {}}, "notes": ["on this polar face the barrier is rough, as the potential's slope in the semiconductor's middle is followed in a straight line to the face", "every interface is clean and at 0 K; the search lets the outer 3 to 4 Å of each crystal mix, which for a reactive metal can take up most or all of the contact, as that may be only 11 Å thick", "the search is short and can miss the lowest arrangement, and the barriers have no image lowering or band bending", "the k-mesh is shifted to leave out the zone's centre, so states at a band's very edge aren't sampled; a negative barrier means that the Fermi level lies in the band, and its size is rough", "VASP supplied the band edges' small steps from the k-mesh to the true extrema, and the spin–orbit shift", "the search could add or remove outer atoms, so the element that meets the contact needn't be the one that usually ends this face"], "caution": "Some of these results are doubtful; see the notes after them.", "electron_barrier_eV": 1.56, "hole_barrier_eV": 1.35, "hse06_band_gap_eV": 2.91, "interface_energy_J_per_m2": 0.72, "interface_energy_with_no_reservoir_J_per_m2": 1.0, "values_are": "means over the cells", "cells_without_a_result": 0, "barrier_standard_error_eV": 0.34, "barrier_standard_error_is": "from these cells' scatter", "chemical_potentials_against_the_elements_eV": {"Si": -0.36, "C": -0.36, "Hf": -0.24, "Ni": -0.48}, "cells": [{"contact_face": "(100)", "contact_strains_percent": [1.8, -3.5], "area_angstrom2": 32.8, "formula": "C28Hf18Ni8Si30", "electron_barrier_eV": 1.97, "hole_barrier_eV": 0.93, "interface_energy_J_per_m2": 0.64, "rough_electron_barrier_at_the_opposite_face_eV": 0.76, "k_mesh": [6, 4, 1], "largest_force_eV_per_angstrom": 0.034, "relaxation_settled": true, "thickest_mixed_layer_angstrom": 0.0, "contact_atoms": 26, "contact_atoms_over_3.6_angstrom_from_the_semiconductors": 16, "structure_from_the_learned_potential": {"lattice_angstrom": [[4.615, 2.664, 0.0], [-3.077, 5.329, 0.0], [-1.576, 2.632, 32.835]], "species": ["Hf", "Hf", "Ni", "Ni", "Hf", "Hf", "Hf", "Hf", "Si", "Si", "Si", "Si", "C", "C", "C", "C", "Si", "Si", "Si", "Si", "C", "C", "C", "C", "Si", "Si", "Si", "Si", "C", "C", "C", "C", "Si", "Si", "Si", "Si", "C", "C", "C", "C", "Si", "Si", "Si", "Si", "C", "C", "C", "C", "Si", "Si", "Si", "Si", "C", "C", "C", "C", "Si", "Si", "Si", "Si", "C", "C", "C", "C", "Si", "Si", "Hf", "Hf", "Ni", "Ni", "Hf", "Hf", "Hf", "Hf", "Ni", "Ni", "Hf", "Hf", "Hf", "Hf", "Ni", "Ni", "Hf", "Hf"], "cartesian_positions_angstrom": [[-0.602, 6.555, -12.812], [-0.782, 1.539, -12.801], [-0.755, 4.034, -11.942], [1.573, 5.349, -11.942], [1.483, 2.755, -10.346], [-3.033, 5.254, -10.316], [-1.509, 2.635, -9.891], [-0.015, 5.378, -9.894], [1.475, 0.923, -7.899], [3.07, 3.481, -7.898], [0.05, 3.542, -7.853], [1.552, 6.266, -7.852], [-0.013, 5.35, -7.298], [3.088, 5.308, -7.298], [-0.002, 0.012, -7.21], [1.546, 2.658, -7.205], [-1.535, 2.657, -5.375], [-0.006, 5.337, -5.375], [0.003, 0.006, -5.328], [1.543, 2.665, -5.325], [1.54, 6.211, -4.74], [1.543, 0.889, -4.718], [3.079, 3.557, -4.719], [-0.005, 3.559, -4.739], [1.538, 6.217, -2.831], [1.538, 0.888, -2.831], [3.077, 3.553, -2.831], [0.0, 3.553, -2.831], [0.0, 7.105, -2.204], [0.0, 1.776, -2.204], [1.538, 4.441, -2.204], [-1.538, 4.441, -2.204], [0.0, 7.105, -0.317], [0.0, 1.776, -0.317], [1.538, 4.441, -0.317], [-1.538, 4.441, -0.317], [-1.538, 2.664, 0.307], [0.0, 5.329, 0.307], [0.0, 0.0, 0.307], [1.538, 2.664, 0.307], [-1.538, 2.664, 2.2], [0.0, 5.329, 2.2], [0.0, 0.0, 2.2], [1.538, 2.664, 2.2], [0.0, 7.105, 2.831], [0.0, 1.776, 2.831], [1.538, 4.441, 2.831], [-1.538, 4.441, 2.831], [0.0, 7.101, 4.724], [-0.002, 1.775, 4.724], [1.542, 4.434, 4.723], [-1.541, 4.444, 4.723], [1.542, 6.208, 5.348], [1.535, 0.89, 5.348], [3.078, 3.545, 5.348], [-0.004, 3.557, 5.347], [0.007, 3.556, 7.24], [1.547, 6.217, 7.242], [1.508, 0.911, 7.252], [3.085, 3.51, 7.252], [-0.013, 5.349, 7.843], [-1.524, 2.638, 7.844], [-3.069, 5.307, 7.862], [1.526, 2.678, 7.86], [-0.147, 5.651, 9.716], [-1.328, 2.37, 9.717], [1.436, 2.907, 10.075], [-2.911, 5.105, 10.078], [1.57, 5.336, 11.209], [-0.737, 4.011, 11.21], [-0.848, 1.548, 12.295], [-0.618, 6.477, 12.302], [0.929, 3.792, 13.454], [-2.403, 4.234, 13.458], [0.801, 1.349, 14.496], [3.107, 2.682, 14.497], [-0.102, 5.58, 15.601], [-1.368, 2.444, 15.604], [-2.905, 5.106, 16.697], [1.435, 2.918, 16.703], [1.566, 5.346, 17.825], [-0.741, 4.011, 17.826], [-0.881, 1.577, 18.845], [-0.611, 6.434, 18.863]]}, "structure_relaxed_in_r2scan": {"lattice_angstrom": [[4.615, 2.664, 0.0], [-3.077, 5.329, 0.0], [-1.563, 2.656, 32.787]], "species": ["Hf", "Hf", "Ni", "Ni", "Hf", "Hf", "Hf", "Hf", "Si", "Si", "Si", "Si", "C", "C", "C", "C", "Si", "Si", "Si", "Si", "C", "C", "C", "C", "Si", "Si", "Si", "Si", "C", "C", "C", "C", "Si", "Si", "Si", "Si", "C", "C", "C", "C", "Si", "Si", "Si", "Si", "C", "C", "C", "C", "Si", "Si", "Si", "Si", "C", "C", "C", "C", "Si", "Si", "Si", "Si", "C", "C", "C", "C", "Si", "Si", "Hf", "Hf", "Ni", "Ni", "Hf", "Hf", "Hf", "Hf", "Ni", "Ni", "Hf", "Hf", "Hf", "Hf", "Ni", "Ni", "Hf", "Hf"], "cartesian_positions_angstrom": [[-0.618, 6.516, -12.795], [-0.817, 1.532, -12.793], [-0.738, 4.019, -11.933], [1.574, 5.351, -11.933], [1.503, 2.796, -10.431], [-2.981, 5.232, -10.426], [-1.505, 2.643, -9.88], [-0.001, 5.367, -9.881], [1.45, 0.917, -7.928], [3.058, 3.46, -7.928], [0.072, 3.534, -7.871], [1.559, 6.286, -7.87], [-0.008, 5.353, -7.311], [3.095, 5.308, -7.311], [-0.013, 0.016, -7.19], [1.546, 2.643, -7.19], [-1.534, 2.658, -5.38], [-0.003, 5.335, -5.38], [-0.002, 0.006, -5.324], [1.543, 2.659, -5.324], [1.54, 6.21, -4.739], [1.544, 0.883, -4.715], [3.075, 3.559, -4.715], [-0.005, 3.556, -4.739], [1.538, 6.217, -2.831], [1.538, 0.888, -2.831], [3.077, 3.553, -2.831], [0.0, 3.553, -2.831], [0.0, 7.105, -2.204], [0.0, 1.776, -2.204], [1.538, 4.441, -2.204], [-1.538, 4.441, -2.204], [0.0, 7.105, -0.317], [0.0, 1.776, -0.317], [1.538, 4.441, -0.317], [-1.538, 4.441, -0.317], [-1.538, 2.664, 0.307], [0.0, 5.329, 0.307], [0.0, 0.0, 0.307], [1.538, 2.664, 0.307], [-1.538, 2.664, 2.2], [0.0, 5.329, 2.2], [0.0, 0.0, 2.2], [1.538, 2.664, 2.2], [0.0, 7.105, 2.831], [0.0, 1.776, 2.831], [1.538, 4.441, 2.831], [-1.538, 4.441, 2.831], [0.002, 7.104, 4.724], [-0.001, 1.778, 4.724], [1.543, 4.438, 4.724], [-1.538, 4.447, 4.725], [1.545, 6.214, 5.345], [1.537, 0.895, 5.345], [3.081, 3.549, 5.344], [-0.0, 3.56, 5.345], [0.013, 3.56, 7.24], [1.551, 6.227, 7.24], [1.515, 0.913, 7.248], [3.086, 3.519, 7.248], [-0.005, 5.354, 7.833], [-1.52, 2.646, 7.833], [-3.063, 5.318, 7.876], [1.534, 2.682, 7.875], [-0.139, 5.613, 9.704], [-1.362, 2.401, 9.704], [1.418, 2.916, 10.095], [-2.918, 5.097, 10.094], [1.558, 5.341, 11.212], [-0.748, 4.005, 11.212], [-0.86, 1.528, 12.276], [-0.644, 6.483, 12.276], [0.895, 3.824, 13.432], [-2.394, 4.192, 13.432], [0.791, 1.344, 14.468], [3.098, 2.677, 14.468], [-0.12, 5.586, 15.586], [-1.375, 2.43, 15.586], [-2.91, 5.091, 16.65], [1.416, 2.926, 16.654], [1.562, 5.343, 17.785], [-0.748, 4.015, 17.785], [-0.891, 1.596, 18.809], [-0.603, 6.425, 18.819]]}}, {"contact_face": "(112)", "contact_strains_percent": [2.4, 2.2], "area_angstrom2": 49.2, "formula": "C49Hf22Ni12Si54", "electron_barrier_eV": 1.82, "hole_barrier_eV": 1.09, "interface_energy_J_per_m2": 0.73, "rough_electron_barrier_at_the_opposite_face_eV": 1.03, "k_mesh": [6, 4, 1], "largest_force_eV_per_angstrom": 0.039, "relaxation_settled": true, "thickest_mixed_layer_angstrom": 2.6, "contact_atoms": 34, "contact_atoms_over_3.6_angstrom_from_the_semiconductors": 13, "structure_from_the_learned_potential": {"lattice_angstrom": [[4.615, 2.664, 0.0], [-4.615, 7.993, 0.0], [-0.962, -1.069, 34.649]], "species": ["Hf", "Hf", "Ni", "Ni", "Hf", "Hf", "Si", "Hf", "Hf", "Ni", "Ni", "Si", "Si", "Si", "Si", "Si", "Si", "C", "C", "C", "C", "C", "C", "Si", "Si", "Si", "Si", "Si", "Si", "C", "C", "C", "C", "C", "C", "Si", "Si", "Si", "Si", "Si", "Si", "C", "C", "C", "C", "C", "C", "Si", "Si", "Si", "Si", "Si", "Si", "C", "C", "C", "C", "C", "C", "Si", "Si", "Si", "Si", "Si", "Si", "C", "C", "C", "C", "C", "C", "Si", "Si", "Si", "Si", "Si", "Si", "C", "C", "C", "C", "C", "C", "Si", "Si", "Si", "Si", "Si", "Si", "C", "C", "C", "C", "C", "C", "Si", "Si", "Si", "Si", "Si", "Si", "C", "C", "C", "C", "C", "C", "Si", "Si", "Si", "Si", "Hf", "Hf", "Ni", "Ni", "Si", "Hf", "Hf", "C", "Ni", "Hf", "Ni", "Hf", "Hf", "Hf", "Ni", "Ni", "Hf", "Hf", "Hf", "Hf", "Ni", "Ni", "Hf", "Hf", "Hf", "Hf"], "cartesian_positions_angstrom": [[0.562, 5.625, -14.77], [-1.014, 8.332, -14.775], [-1.386, 3.643, -14.667], [-3.702, 7.639, -14.666], [3.18, 3.623, -13.368], [-2.489, 5.677, -13.186], [-0.178, 7.011, -12.6], [0.038, 3.632, -12.505], [-2.993, 8.881, -12.505], [-0.214, 9.481, -12.397], [1.95, 5.75, -12.393], [-0.018, 1.767, -10.461], [-1.63, 4.447, -10.426], [-3.119, 7.024, -10.427], [1.626, 4.506, -10.416], [-1.443, 9.818, -10.418], [-0.038, 7.086, -10.277], [0.008, 3.587, -9.88], [-3.045, 8.873, -9.881], [3.1, 3.57, -9.742], [-1.58, 6.195, -9.725], [-0.008, 8.859, -9.677], [1.513, 6.228, -9.676], [0.001, 3.566, -7.934], [-3.066, 8.879, -7.934], [3.089, 3.562, -7.869], [-1.557, 6.208, -7.842], [-0.0, 8.879, -7.819], [1.535, 6.221, -7.818], [1.536, 2.665, -7.299], [-1.522, 2.673, -7.26], [0.014, 0.012, -7.26], [-0.008, 5.32, -7.246], [-1.552, 7.994, -7.246], [1.532, 7.992, -7.205], [-3.078, 5.329, -5.327], [-1.546, 7.996, -5.348], [-1.528, 2.667, -5.356], [-0.002, 5.322, -5.347], [0.007, 0.008, -5.356], [1.537, 2.664, -5.374], [-0.004, 8.887, -4.72], [1.538, 0.895, -4.722], [1.541, 6.211, -4.72], [-1.536, 6.218, -4.716], [3.076, 3.552, -4.734], [0.006, 3.549, -4.722], [0.0, 8.882, -2.831], [1.538, 0.888, -2.831], [1.538, 6.217, -2.831], [-1.538, 6.217, -2.831], [3.077, 3.553, -2.831], [0.0, 3.553, -2.831], [-1.538, 9.77, -2.204], [0.0, 1.776, -2.204], [0.0, 7.105, -2.204], [-3.077, 7.105, -2.204], [1.538, 4.441, -2.204], [-1.538, 4.441, -2.204], [-1.538, 9.77, -0.317], [0.0, 1.776, -0.317], [0.0, 7.105, -0.317], [-3.077, 7.105, -0.317], [1.538, 4.441, -0.317], [-1.538, 4.441, -0.317], [-3.077, 5.329, 0.307], [-1.538, 7.993, 0.307], [-1.538, 2.664, 0.307], [0.0, 5.329, 0.307], [0.0, 0.0, 0.307], [1.538, 2.664, 0.307], [-3.077, 5.329, 2.2], [-1.538, 7.993, 2.2], [-1.538, 2.664, 2.2], [0.0, 5.329, 2.2], [0.0, 0.0, 2.2], [1.538, 2.664, 2.2], [-1.538, 9.77, 2.831], [0.0, 1.776, 2.831], [0.0, 7.105, 2.831], [-3.077, 7.105, 2.831], [1.538, 4.441, 2.831], [-1.538, 4.441, 2.831], [-1.528, 9.763, 4.708], [0.008, 1.782, 4.703], [-0.01, 7.095, 4.746], [-3.071, 7.09, 4.732], [1.535, 4.448, 4.71], [-1.549, 4.446, 4.734], [0.002, 8.873, 5.375], [1.55, 0.88, 5.31], [1.531, 6.213, 5.379], [-1.544, 6.208, 5.416], [3.081, 3.556, 5.295], [-0.004, 3.564, 5.322], [3.08, 3.56, 7.155], [-3.051, 8.872, 7.182], [-0.003, 3.587, 7.203], [-0.017, 8.874, 7.285], [1.517, 6.185, 7.295], [-1.521, 6.214, 7.366], [1.544, 2.671, 7.719], [-0.002, 0.032, 7.772], [-1.516, 2.647, 7.802], [-1.552, 8.009, 7.929], [1.526, 7.969, 7.94], [0.007, 5.3, 7.981], [1.31, 2.569, 9.563], [0.044, 0.406, 9.607], [-1.167, 2.503, 9.652], [1.256, 7.761, 9.825], [-1.756, 8.339, 10.136], [0.155, 5.026, 10.274], [0.37, 9.489, 11.044], [-2.104, 3.642, 11.254], [-1.991, 6.168, 11.617], [2.723, 3.312, 11.634], [0.563, 7.322, 12.512], [1.614, 1.863, 12.781], [-1.291, 8.904, 13.051], [-0.278, 2.887, 13.126], [1.319, 4.977, 13.161], [-3.718, 7.896, 13.332], [-1.381, 5.747, 14.155], [2.447, 2.72, 14.746], [-2.31, 7.911, 15.542], [0.06, 3.955, 15.474], [1.957, 5.914, 15.478], [0.328, 8.503, 15.493], [0.097, 1.344, 16.309], [-1.158, 5.918, 17.05], [-1.113, 3.226, 17.734], [-3.483, 7.306, 17.729], [-1.506, 9.331, 17.737], [1.62, 3.919, 17.746], [1.117, 7.238, 18.422], [-0.033, 1.25, 19.386]]}, "structure_relaxed_in_r2scan": {"lattice_angstrom": [[4.615, 2.664, 0.0], [-4.615, 7.993, 0.0], [-0.838, -1.039, 34.623]], "species": ["Hf", "Hf", "Ni", "Ni", "Hf", "Hf", "Si", "Hf", "Hf", "Ni", "Ni", "Si", "Si", "Si", "Si", "Si", "Si", "C", "C", "C", "C", "C", "C", "Si", "Si", "Si", "Si", "Si", "Si", "C", "C", "C", "C", "C", "C", "Si", "Si", "Si", "Si", "Si", "Si", "C", "C", "C", "C", "C", "C", "Si", "Si", "Si", "Si", "Si", "Si", "C", "C", "C", "C", "C", "C", "Si", "Si", "Si", "Si", "Si", "Si", "C", "C", "C", "C", "C", "C", "Si", "Si", "Si", "Si", "Si", "Si", "C", "C", "C", "C", "C", "C", "Si", "Si", "Si", "Si", "Si", "Si", "C", "C", "C", "C", "C", "C", "Si", "Si", "Si", "Si", "Si", "Si", "C", "C", "C", "C", "C", "C", "Si", "Si", "Si", "Si", "Hf", "Hf", "Ni", "Ni", "Si", "Hf", "Hf", "C", "Ni", "Hf", "Ni", "Hf", "Hf", "Hf", "Ni", "Ni", "Hf", "Hf", "Hf", "Hf", "Ni", "Ni", "Hf", "Hf", "Hf", "Hf"], "cartesian_positions_angstrom": [[0.543, 5.639, -14.795], [-1.011, 8.325, -14.798], [-1.4, 3.683, -14.698], [-3.671, 7.61, -14.694], [3.183, 3.616, -13.59], [-2.572, 5.624, -13.206], [-0.28, 6.952, -12.583], [0.021, 3.65, -12.523], [-2.983, 8.85, -12.514], [-0.292, 9.519, -12.482], [1.939, 5.654, -12.48], [-0.012, 1.771, -10.472], [-1.623, 4.453, -10.426], [-3.108, 7.025, -10.425], [1.635, 4.508, -10.435], [-1.432, 9.823, -10.435], [-0.025, 7.092, -10.278], [0.015, 3.586, -9.892], [-3.041, 8.879, -9.893], [3.109, 3.573, -9.744], [-1.569, 6.2, -9.712], [0.001, 8.864, -9.672], [1.523, 6.228, -9.672], [0.007, 3.567, -7.929], [-3.062, 8.881, -7.93], [3.095, 3.564, -7.876], [-1.555, 6.208, -7.837], [0.004, 8.882, -7.82], [1.54, 6.222, -7.82], [1.542, 2.667, -7.298], [-1.518, 2.674, -7.257], [0.018, 0.014, -7.257], [-0.002, 5.321, -7.243], [-1.548, 7.996, -7.244], [1.535, 7.992, -7.2], [-3.077, 5.329, -5.326], [-1.545, 7.997, -5.347], [-1.526, 2.668, -5.356], [0.0, 5.322, -5.347], [0.009, 0.01, -5.356], [1.538, 2.665, -5.374], [-0.003, 8.888, -4.721], [1.539, 0.896, -4.722], [1.542, 6.212, -4.721], [-1.534, 6.22, -4.716], [3.077, 3.553, -4.736], [0.007, 3.55, -4.722], [0.0, 8.882, -2.831], [1.538, 0.888, -2.831], [1.538, 6.217, -2.831], [-1.538, 6.217, -2.831], [3.077, 3.553, -2.831], [0.0, 3.553, -2.831], [-1.538, 9.77, -2.204], [0.0, 1.776, -2.204], [0.0, 7.105, -2.204], [-3.077, 7.105, -2.204], [1.538, 4.441, -2.204], [-1.538, 4.441, -2.204], [-1.538, 9.77, -0.317], [0.0, 1.776, -0.317], [0.0, 7.105, -0.317], [-3.077, 7.105, -0.317], [1.538, 4.441, -0.317], [-1.538, 4.441, -0.317], [-3.077, 5.329, 0.307], [-1.538, 7.993, 0.307], [-1.538, 2.664, 0.307], [0.0, 5.329, 0.307], [0.0, 0.0, 0.307], [1.538, 2.664, 0.307], [-3.077, 5.329, 2.2], [-1.538, 7.993, 2.2], [-1.538, 2.664, 2.2], [0.0, 5.329, 2.2], [0.0, 0.0, 2.2], [1.538, 2.664, 2.2], [-1.538, 9.77, 2.831], [0.0, 1.776, 2.831], [0.0, 7.105, 2.831], [-3.077, 7.105, 2.831], [1.538, 4.441, 2.831], [-1.538, 4.441, 2.831], [-1.531, 9.762, 4.71], [0.004, 1.781, 4.707], [-0.012, 7.098, 4.748], [-3.074, 7.09, 4.734], [1.532, 4.45, 4.71], [-1.552, 4.449, 4.735], [-0.002, 8.875, 5.375], [1.546, 0.88, 5.311], [1.53, 6.215, 5.374], [-1.546, 6.211, 5.41], [3.075, 3.555, 5.294], [-0.008, 3.565, 5.318], [3.069, 3.556, 7.155], [-3.057, 8.872, 7.184], [-0.006, 3.582, 7.195], [-0.025, 8.873, 7.291], [1.518, 6.193, 7.288], [-1.528, 6.219, 7.364], [1.537, 2.67, 7.721], [-0.011, 0.032, 7.78], [-1.524, 2.646, 7.803], [-1.561, 8.014, 7.948], [1.523, 7.971, 7.937], [0.008, 5.303, 7.973], [1.301, 2.563, 9.569], [0.026, 0.397, 9.618], [-1.168, 2.507, 9.651], [1.261, 7.782, 9.814], [-1.788, 8.365, 10.176], [0.119, 4.993, 10.246], [0.369, 9.484, 11.068], [-2.113, 3.663, 11.243], [-2.017, 6.133, 11.604], [2.74, 3.323, 11.642], [0.542, 7.286, 12.523], [1.569, 1.88, 12.74], [-1.312, 8.895, 13.057], [-0.272, 2.943, 13.095], [1.332, 4.984, 13.171], [-3.765, 7.923, 13.335], [-1.447, 5.726, 14.15], [2.448, 2.679, 14.766], [-2.277, 7.92, 15.497], [0.074, 3.934, 15.475], [1.969, 5.89, 15.473], [0.341, 8.491, 15.465], [0.131, 1.325, 16.276], [-1.065, 5.952, 17.004], [-1.062, 3.258, 17.702], [-3.399, 7.294, 17.708], [-1.44, 9.356, 17.728], [1.704, 3.902, 17.747], [1.205, 7.257, 18.368], [0.079, 1.264, 19.305]]}}, {"contact_face": "(110)", "contact_strains_percent": [2.4, 1.8], "area_angstrom2": 24.6, "formula": "C24Hf14Ni6Si24", "electron_barrier_eV": 0.89, "hole_barrier_eV": 2.01, "interface_energy_J_per_m2": 0.8, "rough_electron_barrier_at_the_opposite_face_eV": 1.14, "k_mesh": [6, 6, 1], "largest_force_eV_per_angstrom": 0.066, "relaxation_settled": true, "thickest_mixed_layer_angstrom": 0.0, "contact_atoms": 20, "contact_atoms_over_3.6_angstrom_from_the_semiconductors": 14, "structure_from_the_learned_potential": {"lattice_angstrom": [[4.615, 2.664, 0.0], [-4.615, 2.664, 0.0], [-2.252, 0.446, 34.821]], "species": ["Hf", "Ni", "Ni", "Hf", "Hf", "Hf", "Si", "Si", "Si", "C", "C", "C", "Si", "Si", "Si", "C", "C", "C", "Si", "Si", "Si", "C", "C", "C", "Si", "Si", "Si", "C", "C", "C", "Si", "Si", "Si", "C", "C", "C", "Si", "Si", "Si", "C", "C", "C", "Si", "Si", "Si", "C", "C", "C", "Si", "Si", "Si", "C", "C", "C", "Hf", "Hf", "Hf", "Ni", "Ni", "Hf", "Hf", "Hf", "Hf", "Ni", "Ni", "Hf", "Hf", "Hf"], "cartesian_positions_angstrom": [[0.768, 4.003, -12.675], [3.07, 2.66, -11.998], [0.757, 1.336, -11.996], [-1.554, 2.666, -10.774], [0.015, 5.306, -9.924], [1.522, 2.697, -9.924], [-3.026, 3.527, -7.878], [-1.537, 0.947, -7.877], [-0.05, 3.525, -7.871], [1.54, 2.665, -7.284], [0.0, 0.003, -7.284], [-1.538, 2.666, -7.181], [-1.537, 2.665, -5.312], [0.001, 0.002, -5.369], [1.54, 2.666, -5.369], [1.532, 0.893, -4.728], [-1.538, 0.881, -4.728], [0.008, 3.558, -4.728], [1.538, 0.888, -2.831], [-1.538, 0.888, -2.831], [0.0, 3.553, -2.831], [0.0, 1.776, -2.204], [1.538, 4.441, -2.204], [-1.538, 4.441, -2.204], [0.0, 1.776, -0.317], [1.538, 4.441, -0.317], [-1.538, 4.441, -0.317], [-1.538, 2.664, 0.307], [0.0, 0.0, 0.307], [1.538, 2.664, 0.307], [-1.538, 2.664, 2.2], [0.0, 0.0, 2.2], [1.538, 2.664, 2.2], [0.0, 1.776, 2.831], [1.538, 4.441, 2.831], [-1.538, 4.441, 2.831], [0.0, 1.774, 4.714], [1.538, 4.439, 4.714], [-1.538, 4.439, 4.715], [1.538, 0.886, 5.35], [-1.538, 0.887, 5.349], [-0.0, 3.55, 5.349], [-1.539, 0.887, 7.222], [0.001, 3.548, 7.223], [1.536, 0.884, 7.224], [4.612, 2.66, 7.856], [1.54, 2.661, 7.857], [-1.539, 2.662, 7.857], [1.579, 2.643, 9.737], [-1.535, 2.707, 9.737], [4.576, 2.641, 9.738], [1.53, 0.881, 10.39], [-1.538, 0.9, 10.403], [0.01, 3.544, 10.404], [0.03, 1.752, 12.004], [-3.08, 1.808, 12.002], [3.123, 1.803, 13.02], [-1.51, 1.801, 14.044], [0.814, 3.11, 14.044], [0.801, 0.454, 14.737], [-0.734, 3.149, 16.235], [2.376, 3.091, 16.237], [0.818, 0.456, 17.717], [-1.488, 1.785, 18.443], [0.818, 3.117, 18.443], [3.126, 1.786, 19.18], [-3.038, 1.801, 20.652], [0.066, 1.753, 20.652]]}, "structure_relaxed_in_r2scan": {"lattice_angstrom": [[4.615, 2.664, 0.0], [-4.615, 2.664, 0.0], [-2.183, 0.533, 34.886]], "species": ["Hf", "Ni", "Ni", "Hf", "Hf", "Hf", "Si", "Si", "Si", "C", "C", "C", "Si", "Si", "Si", "C", "C", "C", "Si", "Si", "Si", "C", "C", "C", "Si", "Si", "Si", "C", "C", "C", "Si", "Si", "Si", "C", "C", "C", "Si", "Si", "Si", "C", "C", "C", "Si", "Si", "Si", "C", "C", "C", "Si", "Si", "Si", "C", "C", "C", "Hf", "Hf", "Hf", "Ni", "Ni", "Hf", "Hf", "Hf", "Hf", "Ni", "Ni", "Hf", "Hf", "Hf"], "cartesian_positions_angstrom": [[0.754, 3.973, -12.664], [3.054, 2.651, -11.994], [0.75, 1.318, -11.997], [-1.58, 2.65, -10.742], [0.01, 5.296, -9.913], [1.514, 2.697, -9.908], [-3.012, 3.514, -7.902], [-1.539, 0.963, -7.898], [-0.059, 3.521, -7.87], [1.541, 2.663, -7.286], [-0.0, 0.005, -7.285], [-1.539, 2.665, -7.156], [-1.539, 2.664, -5.31], [0.001, 0.003, -5.373], [1.541, 2.665, -5.373], [1.531, 0.894, -4.719], [-1.537, 0.879, -4.719], [0.008, 3.558, -4.721], [1.538, 0.888, -2.831], [-1.538, 0.888, -2.831], [0.0, 3.553, -2.831], [0.0, 1.776, -2.204], [1.538, 4.441, -2.204], [-1.538, 4.441, -2.204], [0.0, 1.776, -0.317], [1.538, 4.441, -0.317], [-1.538, 4.441, -0.317], [-1.538, 2.664, 0.307], [0.0, 0.0, 0.307], [1.538, 2.664, 0.307], [-1.538, 2.664, 2.2], [0.0, 0.0, 2.2], [1.538, 2.664, 2.2], [0.0, 1.776, 2.831], [1.538, 4.441, 2.831], [-1.538, 4.441, 2.831], [-0.001, 1.775, 4.715], [1.538, 4.44, 4.715], [-1.539, 4.44, 4.717], [1.535, 0.886, 5.343], [-1.539, 0.889, 5.343], [0.001, 3.55, 5.342], [-1.54, 0.886, 7.228], [-0.001, 3.549, 7.228], [1.533, 0.884, 7.229], [4.606, 2.657, 7.85], [1.542, 2.658, 7.848], [-1.542, 2.667, 7.848], [1.571, 2.643, 9.739], [-1.539, 2.701, 9.739], [4.57, 2.636, 9.743], [1.506, 0.868, 10.389], [-1.544, 0.918, 10.392], [0.025, 3.529, 10.392], [0.021, 1.758, 12.056], [-3.075, 1.803, 12.059], [3.091, 1.772, 13.444], [-1.511, 1.796, 14.095], [0.813, 3.108, 14.091], [0.783, 0.442, 14.844], [-0.734, 3.157, 16.327], [2.382, 3.094, 16.332], [0.841, 0.466, 17.828], [-1.457, 1.794, 18.522], [0.836, 3.137, 18.52], [3.147, 1.797, 19.265], [-2.976, 1.813, 20.718], [0.109, 1.809, 20.73]]}}], "notes_on_the_results": {"notes": ["in 1 of its 3 cells the two crystals have mixed, so the interface isn't abrupt: the barrier there is that of the mixed layer found, and not of the contact's own crystal and face, and the interface energy includes the heat of that reaction, as far as this thin cell and short search let it go", "the search could add or remove atoms at the chemical potentials given, as if from a reservoir, and the interface energy includes what that gained; had the two crystals been their only source, with pure elements left over, the same cells would give 1.00 J/m², or less if those elements reacted in turn"]}, "run_times": ["structure search with the learned potential PET-MAD, 3 runs (68 to 137 atoms): 268 to 674 s each on 16 vCPUs (AMD EPYC, Intel Xeon).", "r²SCAN relaxation in our DFT code, 3 runs (68 to 137 atoms): 256 to 431 s each on 16 vCPUs (Intel Xeon).", "r²SCAN single point in our DFT code (84 atoms): 478 s on 16 vCPUs (Intel Xeon).", "r²SCAN single point in our DFT code, 2 runs (68 to 137 atoms): 105 to 298 s each on 16 vCPUs (Intel Xeon)."]}